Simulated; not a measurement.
{"formula": "CuMg30AlO32", "space_group": "P4/mmm", "property": "band gap under pressure", "method": {"name": "r²SCAN, from cells of slightly less and more volume with the shape and atoms relaxed, at 0 K", "program": "dft", "known_error": "In our tests of r²SCAN on nine mostly stiff crystals without moments, the gap's dE/d ln V was on average 1.0 eV from the measured one and its dE/dP 7 meV per GPa, though a soft crystal's error per GPa can be many times that."}, "notes": ["The remaining notes are on the crystal's structure and ground state.", "r²SCAN binds monovalent Cu in oxides too weakly against divalent Cu and the metal, by about 0.1 eV for each Cu atom in our test against measurement. So it makes Cu₂O unstable against CuO and Cu, though the real one is stable.", "r²SCAN puts Cu's and Ag's filled d levels too high, so such a compound's gap is typically 0.8 to 1.5 eV too narrow, and can close."], "caution": "The crystal's structure or ground state is in some doubt; see the notes after the results.", "structure": {"cell": {"a": 8.411, "c": 8.4}, "sites": [["Cu", "1a", 0, 0, 0], ["Mg", "1b", 0, 0, 0.5], ["Mg", "1d", 0.5, 0.5, 0.5], ["Mg", "2e", 0, 0.5, 0.5], ["Mg", "2f", 0, 0.5, 0], ["Mg", "4j", 0.2463, 0.2463, 0], ["Mg", "4k", 0.2488, 0.2488, 0.5], ["Mg", "8s", 0.2471, 0, 0.2478], ["Mg", "8t", 0.2484, 0.5, 0.2501], ["Al", "1c", 0.5, 0.5, 0], ["O", "2g", 0, 0, 0.2615], ["O", "2h", 0.5, 0.5, 0.2363], ["O", "4i", 0, 0.5, 0.2499], ["O", "4l", 0.2658, 0, 0], ["O", "4m", 0.2526, 0, 0.5], ["O", "4n", 0.2673, 0.5, 0], ["O", "4o", 0.2532, 0.5, 0.5], ["O", "8r", 0.2505, 0.2505, 0.2494]], "relaxed_in": "r²SCAN", "starting_structure": "a calculated one from the Materials Project"}, "values": {"gap_slope_with_pressure_meV_per_GPa": 35.9, "gap_slope_with_log_volume_eV": -6.01, "least_direct_gap_slope_with_log_volume_eV": null, "hydrostatic_bulk_modulus_GPa": 168}, "ground_state": {"method": "r²SCAN", "program": "dft", "energy_above_hull_meV_per_atom": 31, "band_gap_eV": 1.84, "magnetic_order": "none"}, "notes_on_the_results": {"notes": ["With 2% less and more volume (steps of 0.02 in ln V), and the shape and atoms relaxed, the pressure changes by +3.49 and −3.21 GPa, which is a bulk modulus of 168 GPa. Each 1% of volume changes a by 0.34% and c by 0.33%.", "The r²SCAN gap changes by +123 meV when squeezed and by −118 meV when stretched, so dE/d ln V is −6.01 eV and dE/dP is 35.9 meV per GPa.", "The least direct gap is given no slope, since the cell folds the bands of a smaller one.", "The remaining notes are on the crystal's structure and ground state.", "Another structure of this formula, one from the Materials Project in space group P4/mmm too but with its atoms arranged differently, lies 6 meV per atom below the crystal."]}, "run_times": {"this_property": ["r²SCAN relaxation in a fixed cell, 5 runs (64 atoms, 5×5×5 k-mesh): from 47 s (3 steps) to 81 s (4 steps) on 16 vCPUs (Intel Xeon), summing to 5.3 min.", "r²SCAN single point with band energies, 3 runs (64 atoms, 3×3×3 k-mesh, bands at 26 k-points): 21 to 38 s each on 16 vCPUs (Intel Xeon), summing to 81 s.", "Together these used 1.8 vCPU-hours."]}}